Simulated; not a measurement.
{"formula": "Mg8PtCu2", "space_group": "C2/m", "property": "Bader charges", "method": {"name": "r²SCAN, with Bader's analysis of the density", "program": "our DFT code", "known_error": "In our tests on over 100 crystals, our DFT code's and VASP's mean charges of an element differed by 0.01 e in the median, and by about 0.3 e at most, in perchlorates, where our DFT code's match a calculation with all the electrons."}, "notes": ["A Bader charge is not an oxidation state: in a salt it's usually smaller, and in an alloy it also counts how the atoms share the space.", "Our own script averages the atoms' charges, and gives any maximum of the density on a bond between two like atoms of a non-metal or metalloid to those atoms.", "Electrons between the atoms, as in an electride, count as an atom's unless the density has a maximum there.", "The values leave out spin–orbit coupling."], "values": {"mean_charges_e": {"Mg": 1.42, "Pt": -4.45, "Cu": -3.47}, "mean_basin_volumes_Å3": {"Mg": 7.7, "Pt": 53.1, "Cu": 44.2}}, "structure": {"cell": {"a": 15.045, "b": 4.504, "c": 6.478, "beta": 112.61}, "sites": [["Mg", "4i", 0.1028, 0, 0.4431], ["Mg", "4i", 0.1673, 0, 0.9382], ["Mg", "4i", 0.3134, 0, 0.7318], ["Mg", "4i", 0.4757, 0, 0.2211], ["Pt", "2a", 0, 0, 0], ["Cu", "4i", 0.3187, 0, 0.3238]], "relaxed_in": "r²SCAN", "starting_structure": "a calculated one from the Alexandria database"}, "ground_state": {"method": "r²SCAN", "program": "our DFT code", "energy_above_hull_meV_per_atom": 60, "magnetic_order": "none"}, "run_times": {"this_property": ["Our DFT code, r²SCAN single point with Bader charges (11 atoms, 480 k-points): 18 s on 16 vCPUs (AMD EPYC)."]}}